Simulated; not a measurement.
{"material": "amorphous As₄₇Ge₉Te₄₄", "nominal_atomic_percent": {"As": 47.0, "Ge": 9.0, "Te": 44.0}, "how_its_cells_were_made": "A learned potential (a NEP) cooled 6 melts of about 100 atoms (starting temperature 1200 K) at 0.7 K/ps, under 0.3 GPa, and another, PET-MAD, annealed them. VASP, in r²SCAN+rVV10 without spin, then relaxed each glass's atoms and volume at 0 K. The melts were cooled under a load, which was chosen to bring six trial glasses near their measured densities. So fast a quench leaves more disorder than a real glass has, and the composition may really crystallise or unmix.", "cell": "Number 3 of 6. One cell's values scatter about the glass's.", "atoms_in_the_cell": {"As": 46, "Ge": 9, "Te": 43}, "structure": {"method": "A learned potential's quench, last relaxed in r²SCAN+rVV10 by our DFT code.", "cubic_cell_side_angstrom": 14.516, "positions_angstrom": {"As": [[1.43, 2.14, 5.17], [13.91, 5.72, 8.78], [12.95, 8.18, 11.41], [3.87, 4.3, 12.32], [0.61, 8.86, 10.25], [0.86, 12.51, 11.13], [5.17, 4.95, 5.44], [5.49, 9.24, 2.16], [10.38, 10.61, 5.33], [6.42, 6.91, 14.35], [1.97, 6.99, 11.21], [7.78, 13.18, 9.42], [9.52, 3.31, 7.87], [12.37, 8.38, 0.45], [8.75, 12.15, 11.49], [13.15, 4.78, 6.61], [14.09, 6.59, 0.66], [1.14, 2.85, 0.09], [14.13, 1.33, 3.67], [2.2, 14.19, 12.35], [0.84, 11.3, 5.25], [5.57, 6.79, 2.16], [11.2, 12.14, 11.05], [7.44, 1.7, 0.93], [1.75, 12.55, 14.22], [7.75, 9.57, 3.12], [4.38, 9.68, 4.38], [5.81, 12.84, 14.38], [4.63, 3.57, 1.23], [5.73, 3.64, 8.88], [12.97, 2.69, 9.63], [4.09, 14.13, 8.56], [3.46, 2.41, 13.92], [7.59, 1.95, 8.62], [12.83, 2.41, 7.19], [9.03, 0.21, 2.1], [0.71, 1.89, 7.47], [6.14, 4.64, 13.33], [0.55, 4.54, 5.1], [10.78, 4.27, 1.46], [8.36, 5.52, 7.82], [11.29, 10.99, 13.25], [13.47, 9.77, 13.26], [13.7, 3.72, 3.16], [8.85, 10.71, 1.23], [4.74, 8.57, 13.49]], "Ge": [[3.13, 6.76, 2.22], [8.36, 12.0, 5.75], [10.3, 0.15, 14.5], [0.28, 14.04, 7.82], [4.39, 12.33, 6.7], [10.38, 8.15, 4.92], [7.56, 12.78, 1.69], [2.07, 12.82, 8.99], [12.93, 9.71, 2.45]], "Te": [[2.37, 13.42, 5.02], [0.35, 1.57, 12.46], [13.27, 12.47, 6.44], [5.38, 12.94, 10.53], [8.53, 0.1, 12.57], [7.82, 4.71, 5.4], [6.66, 10.5, 13.29], [7.32, 5.54, 11.13], [12.41, 13.14, 14.39], [9.73, 8.18, 12.81], [1.87, 5.08, 9.37], [9.52, 14.25, 6.3], [1.38, 0.82, 1.79], [8.19, 4.1, 1.73], [0.31, 11.45, 2.61], [2.52, 7.85, 4.5], [10.9, 11.5, 2.93], [13.11, 0.04, 9.85], [10.38, 7.19, 7.36], [11.14, 10.18, 9.35], [2.65, 4.26, 2.73], [1.86, 7.84, 0.2], [5.46, 1.52, 2.64], [6.34, 12.54, 4.02], [8.79, 9.07, 10.37], [6.92, 0.93, 6.3], [11.21, 3.51, 3.93], [11.72, 2.37, 14.41], [9.98, 5.46, 11.93], [2.57, 10.89, 12.35], [3.77, 12.27, 1.39], [6.32, 8.49, 5.85], [14.41, 8.1, 7.87], [4.72, 2.28, 10.87], [2.69, 10.57, 7.92], [7.24, 11.05, 7.93], [13.52, 5.86, 12.73], [10.41, 2.69, 10.29], [4.43, 8.06, 10.92], [4.32, 2.82, 6.75], [4.91, 6.73, 7.37], [9.18, 7.4, 2.74], [12.95, 8.01, 4.41]]}}, "density": {"method": "The volume that VASP's r²SCAN+rVV10 gave after the learned potential's quench.", "known_error": "It was about 4% under the measured density in 32 chalcogenide glasses and films.", "g_per_cm3": 5.2}, "thermal_conductivity": {"method": "Calculated by the harmonic theory of Allen and Feldman, in r²SCAN+rVV10 without spin, by our plane-wave PAW DFT code. That relaxed the cell's atoms again at its volume, to 0.003 eV/Å, and found its force constants by perturbation theory, at 300 eV and Γ. They were interpolated to 4×4×4 wavevectors, with the long-ranged forces of the Born charges. A mode's diffusivity sums its couplings to the others by the heat flux, and we gave that sum's delta function a Gaussian's standard deviation of 0.35 meV, which is four spacings of the lower half of the modes. The modes have Bose–Einstein statistics, and the structure is frozen at every temperature. Anharmonicity, the long free paths of sound waves, any electrons' heat and a film's interfaces are left out.", "known_error": "It usually reads low, and it failed its check on changes. For about 35 chalcogenide glasses and films at room temperature, it gave a median of about 0.75 of the measured value, and 0.6 to 1.15 for eight in ten. Most bulk selenides read about 0.7, as did Ge₂Sb₂Te₅, the best-measured film, while one laboratory's films and two Te-rich glasses mostly read high. It followed the changes among bulk Ge–Ga–Se glasses, but among like tellurides it did worse than assuming none. Other temperatures are unchecked, and many such glasses soften or crystallise below 600 K.", "at_300_k_w_per_m_k": 0.132, "along_x_y_and_z_at_300_k_w_per_m_k": [0.122, 0.132, 0.141], "by_temperature_w_per_m_k": {"100 K": 0.122, "150 K": 0.128, "200 K": 0.13, "250 K": 0.131, "300 K": 0.132, "400 K": 0.132, "500 K": 0.133, "600 K": 0.133}}, "dielectric_response": {"method": "Perturbation theory in r²SCAN+rVV10 by our DFT code, on one shifted k-point, with the ions' part from the harmonic modes at Γ. One soft mode can dominate that part in a cell.", "known_error": "These weren't checked against measurements, and defect levels in a quenched cell's gap can inflate them. In 99 chalcogenide cells the electronic constant was a median 6% above that of a method in VASP, and the static one 9%. In this cell, the program warned that the k-points may be too few for this response.", "electronic_dielectric_constant": 14.1, "static_dielectric_constant": 18.4, "mean_born_charges_e": {"As": 0.43, "Ge": 1.98, "Te": -0.87}}, "run_times": ["r²SCAN+rVV10 relaxation, perturbation theory with a field and Allen–Feldman sums in our DFT code (98 atoms): 1,145 s on 16 vCPUs (AMD EPYC)."]}